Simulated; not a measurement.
{"material": "amorphous In₆₃Sn₃₇ oxide", "nominal_atomic_percent": {"In": 23.46, "O": 62.76, "Sn": 13.78}, "how_its_cells_were_made": "The learned potential PET-MAD-S 1.6 cooled 6 melts of about 102 atoms (starting temperature 3400 to 4000 K) at 75 to 89 K/ps, with its pressure corrected to DFT's, to 45% of their starting temperature, and then to 300 K in a few ps. VASP, in r²SCAN+rVV10 without spin, then relaxed each glass's atoms and volume at 0 K. Springs kept the hot anions from pairing. So fast a quench leaves more disorder than a real glass has, and the composition may really crystallise or unmix.", "cell": "Number 3 of 6. One cell's values scatter about the glass's.", "atoms_in_the_cell": {"In": 24, "O": 64, "Sn": 14}, "structure": {"method": "A learned potential's quench, last relaxed in r²SCAN+rVV10 by our DFT code.", "cubic_cell_side_angstrom": 11.029, "positions_angstrom": {"In": [[2.3, 8.53, 4.99], [6.79, 7.46, 2.38], [4.39, 5.56, 3.48], [4.72, 2.15, 2.79], [6.39, 8.97, 10.57], [5.25, 3.23, 6.28], [2.76, 9.26, 8.49], [7.26, 4.47, 0.71], [1.5, 5.66, 9.5], [2.04, 3.8, 1.56], [0.88, 10.51, 3.04], [2.0, 2.78, 7.83], [9.63, 7.01, 10.49], [7.63, 9.1, 7.24], [9.38, 5.68, 7.72], [10.35, 2.77, 10.27], [2.19, 1.86, 4.64], [9.87, 5.02, 2.57], [10.32, 10.63, 9.37], [4.82, 10.87, 5.35], [2.48, 0.71, 10.82], [4.19, 6.58, 0.25], [4.6, 3.16, 10.47], [7.81, 2.54, 8.42]], "O": [[8.35, 7.58, 5.98], [5.64, 7.05, 6.95], [3.35, 3.69, 3.26], [0.38, 7.26, 5.14], [5.78, 5.72, 1.63], [10.15, 9.05, 10.72], [6.91, 10.43, 5.7], [3.2, 4.74, 10.9], [6.04, 2.94, 1.4], [1.94, 5.14, 7.27], [3.86, 10.28, 9.96], [5.1, 8.54, 1.25], [0.99, 3.46, 5.05], [0.82, 5.41, 3.14], [8.06, 7.08, 8.79], [10.26, 10.93, 1.83], [4.07, 10.61, 7.24], [1.66, 10.73, 5.19], [10.22, 4.89, 6.03], [3.34, 2.43, 6.28], [4.68, 4.75, 7.85], [0.53, 0.97, 10.39], [9.4, 10.18, 7.44], [7.72, 10.44, 0.39], [10.81, 6.63, 8.81], [5.47, 0.3, 1.93], [8.25, 2.48, 6.27], [1.87, 8.67, 3.01], [5.76, 7.11, 4.1], [0.67, 6.42, 0.3], [2.41, 10.43, 1.4], [7.43, 5.0, 7.02], [5.63, 7.12, 9.95], [9.84, 0.97, 4.92], [9.47, 3.33, 3.69], [0.87, 1.57, 3.02], [9.08, 1.28, 9.39], [0.01, 3.4, 1.27], [8.66, 2.48, 0.81], [3.59, 0.65, 3.7], [8.45, 6.18, 3.77], [10.33, 7.8, 2.35], [9.11, 4.03, 9.04], [6.01, 1.45, 10.25], [2.83, 8.11, 6.84], [10.49, 9.61, 4.65], [4.22, 9.22, 4.19], [3.48, 1.87, 9.16], [6.46, 9.93, 8.74], [0.95, 10.16, 8.06], [3.04, 7.1, 9.2], [0.29, 1.74, 6.96], [5.76, 4.58, 4.83], [3.04, 6.17, 5.08], [6.03, 1.87, 7.63], [9.03, 5.41, 0.76], [8.03, 1.08, 2.9], [1.05, 3.64, 9.43], [3.35, 2.23, 0.95], [6.38, 4.27, 9.85], [5.83, 1.72, 4.72], [8.13, 8.95, 3.16], [3.1, 6.47, 2.01], [7.9, 7.85, 0.62]], "Sn": [[6.36, 5.89, 8.56], [1.11, 5.41, 5.35], [9.56, 7.91, 4.33], [10.14, 2.9, 5.64], [7.06, 1.17, 0.98], [5.06, 0.46, 8.73], [1.2, 7.09, 2.06], [3.64, 6.34, 7.16], [9.96, 1.85, 2.39], [7.76, 1.01, 4.89], [4.07, 9.95, 2.33], [10.97, 10.76, 6.3], [6.92, 6.15, 5.4], [9.1, 9.37, 1.41]]}}, "density": {"method": "The volume that VASP's r²SCAN+rVV10 gave after the learned potential's quench.", "known_error": "It was 4% from the measured density (root mean square) in 45 oxide glasses and dense films.", "g_per_cm3": 6.74}, "thermal_conductivity": {"method": "Calculated by the harmonic theory of Allen and Feldman, in r²SCAN+rVV10 without spin, by our plane-wave PAW DFT code. That relaxed the cell's atoms again at its volume, to 0.003 eV/Å, and found its force constants by perturbation theory, at 500 eV and Γ. They were interpolated to 4×4×4 wavevectors, with the long-ranged forces of the Born charges. A mode's diffusivity sums its couplings to the others by the heat flux, and we gave that sum's delta function a Gaussian's standard deviation of 1 meV, which is four spacings of the lower half of the modes. The modes have Bose–Einstein statistics, and the structure is frozen at every temperature. Anharmonicity, the long free paths of sound waves, any electrons' heat and a film's interfaces are left out.", "known_error": "It usually reads low, and it failed its check on films. For about 55 bulk oxide glasses at room temperature, it gave a median 0.8 of the measured value, and 0.65 to 1.1 for eight in ten. About a quarter of those were measured as diffusivities, which we multiplied by our own heat capacities. For 19 oxide and nitride films the median was 0.8 too, but that range was 0.5 to 1.6, and it predicted the changes between one laboratory's films no better than assuming none. In–Zn and In–Ga–Zn oxides read 0.45 to 0.75, and no oxide of Hf or Zr could be checked. Other temperatures are nearly unchecked, and the cold values can be much lower still, as Si₃N₄'s was at 100 K.", "at_300_k_w_per_m_k": 0.77, "along_x_y_and_z_at_300_k_w_per_m_k": [0.804, 0.724, 0.781], "by_temperature_w_per_m_k": {"100 K": 0.432, "150 K": 0.564, "200 K": 0.658, "250 K": 0.724, "300 K": 0.77, "400 K": 0.826, "500 K": 0.856, "600 K": 0.874}}, "dielectric_response": {"method": "Perturbation theory in r²SCAN+rVV10 by our DFT code, on a shifted 2×2×2 mesh, with the ions' part from the harmonic modes at Γ. One soft mode can dominate that part in a cell.", "known_error": "These weren't themselves checked against measurements. In 356 oxide cells both constants were a median 2% above those of a method in VASP, whose static constant erred by about 25% against measured oxides. That one was 1.6 to 1.8 times too high for five of nine films with much La or Zr, and only 0.4 to 0.6 of the four highest measured constants, those of Nb₂O₅, SrTa₂O₆, LaLuO₃ and a bismuth borate.", "electronic_dielectric_constant": 4.37, "static_dielectric_constant": 18.2, "mean_born_charges_e": {"In": 3.3, "O": -2.11, "Sn": 4.01}}, "run_times": ["r²SCAN+rVV10 relaxation, perturbation theory with a field and Allen–Feldman sums in our DFT code (102 atoms): 741 s on 16 vCPUs (AMD EPYC)."]}